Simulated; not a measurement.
{"formula": "K3GdBr3Cl3", "space_group": "R3", "property": "band gap", "method": {"name": "HSE06, without phonons or spin–orbit coupling", "program": "dft", "known_error": "In our tests on ten ionic halides to which it gave 4 to 6 eV, HSE06 was 1.1 to 2.6 eV narrower than the measured band gap."}, "notes": ["The least direct gap is taken within one spin.", "HSE06's band edges were sought on its k-mesh, at points where the ground state's bands lie at or near their edges, and where its own levels pointed to a narrower gap. So a place that symmetry doesn't fix is usually taken from those bands, and is only rough.", "HSE06 with spin–orbit coupling isn't set up here for magnets.", "Coordinates of k are in the reciprocal axes of the conventional cell.", "The remaining notes are on the crystal's structure and ground state.", "r²SCAN+rVV10 can choose the wrong magnetic order, or give one to a crystal that really has none."], "caution": "The crystal's structure or ground state is in some doubt; see the notes after the results.", "values": {"band_gap_eV": 5.98, "gap_type": "indirect, but nearly direct", "valence_top_at": "near k = (0, 0, 0.62)", "conduction_bottom_at": "Γ", "least_direct_gap_eV": 6.0, "least_direct_gap_at": "Γ", "band_gap_with_spin_orbit_eV": null}, "structure": {"cell": {"a": 7.838, "c": 19.457}, "sites": [["K", "3a", 0, 0, 0], ["K", "3a", 0, 0, 0.2301], ["K", "3a", 0, 0, 0.501], ["Gd", "3a", 0, 0, 0.7081], ["Br", "9b", 0.006, 0.396, 0.4531], ["Cl", "9b", 0.0731, 0.685, 0.2907]], "relaxed_in": "r²SCAN+rVV10", "starting_structure": "a calculated one, made by putting other elements into a structure from the Materials Project or the Crystallography Open Database and relaxing it with the learned potential PET-OMat"}, "ground_state": {"method": "r²SCAN+rVV10", "program": "dft", "energy_above_hull_meV_per_atom": 46, "band_gap_eV": 3.94, "magnetic_order": "ferromagnetic", "kind_of_order_is_decided_in_this_method": false}, "notes_on_the_results": {"notes": ["At their nearest, the two edges' k-points lie 0.20 Å⁻¹ apart.", "Both edges belong to the majority spin.", "The remaining notes are on the crystal's structure and ground state.", "The magnetic order is undecided, since the lowest states are too close to rank with confidence. The spins lie 7.8 Å or more apart and hardly couple, so they would be paramagnetic at all but the lowest temperatures."]}, "run_times": {"this_property": ["HSE06 single point with band energies (10 atoms, 16 k-points, bands at 5 k-points, spin-polarised): 35 s on 16 vCPUs (Intel Xeon 6975P-C)."]}}